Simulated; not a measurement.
{"material": "Al(111) on LiCl(001) (rock salt structure)", "family": "metal films on oxides and halides", "design": {"metal": "Al(111)", "substrate": "LiCl(001)"}, "interface": "Al(111) on LiCl(001) (rock salt structure)", "metal_structure": "fcc", "model": "A clean film on a clean face, at 0 K. It is strained to a common cell with at least six of its atoms to a layer, and never to a smaller one or a multiple of that, even where the two lattices match, so it usually meets the face at many different sites. The work of adhesion is the work to part them, or twice the metal's surface energy if that is less. The contact angle follows from it by the Young–Dupré equation.", "method": "r²SCAN+rVV10 with PAW, in the DFT code. The learned potential PET-MAD searched for the face's reconstruction and the film's placing, and DFT relaxed the lowest that it found, with the ceramic's lower half held and the film's outer layers rigid. There is no dipole correction. Each material's crystal, the ceramic's surface energy and the metal's were calculated once beforehand, and aren't among this design's timed runs. The crystals are from the DFT code, and a surface energy whose method isn't given above is from the DFT code.", "check_against_measurements": {"summary": "The work of adhesion was compared with published wetting, mostly read at second hand (Harding 1970, Ogino 1973, Li 1992, Gladkikh 2015, and others). Nearly all is of liquid drops, whose works were divided by 0.78, the median ratio of the liquids' measured tensions to the calculated surface energies. On 46 pairs, changes were 0.73 J/m² off, against 0.84 for predicting none, but changes of substrate alone were no better than predicting none, and Fe, Co and Ni on silica came out about 1 J/m² too low. So the least change is supported only for a change of metal. A single contact angle, fitted to all pairs, does better, at 0.60. Pairs that reacted in the laboratory were left out, though some are allowed here, such as Ti on MgO. The angle was not scored, and the height and the barrier are unchecked. Three pairs that were found later, on Y₂O₃ and BaTiO₃, were missed by 0.4 to 0.6 J/m², and leave those figures nearly as they are. Only 16 of the listed crystals were compared, so the rest are unchecked, as are films of Sb, Bi and compounds.", "properties": {"work of adhesion": {"bar": "missed, with an error in a change of 0.73 J/m² where at most 0.45 was allowed, and 73% of signs right where 80% were needed", "least_change_taken_as_resolved": "0.8 J/m²"}}, "failed": {"a work of adhesion's change between two substrates": "an error in a change of 0.68 J/m², against a bar of 0.45 and 0.60 for predicting no change"}}, "work_of_adhesion_J_per_m2": 0.26, "work_to_part_J_per_m2": 0.26, "work_to_part_before_sides_relax_J_per_m2": 0.26, "work_to_part_by_PET_MAD_J_per_m2": 0.09, "given_back_as_sides_relax_J_per_m2": {"film": 0.0, "ceramic": 0.0}, "contact_angle_degrees": 138, "metal_surface_energy_J_per_m2": 1.03, "ceramic_surface_energy_mean_of_both_faces_J_per_m2": 0.29, "first_layer_above_highest_ceramic_atom_angstrom": 3.53, "first_layer_to_nearest_ceramic_atom": {"Al–Cl": {"least_angstrom": 3.51, "mean_angstrom": 3.81, "film_atoms": 15, "film_atoms_near_the_least": 11, "near_means_within_angstrom": 0.35}, "Al–Li": {"least_angstrom": 3.73, "mean_angstrom": 3.97, "film_atoms": 15, "film_atoms_near_the_least": 10, "near_means_within_angstrom": 0.35}}, "in_the_top_angstrom_of_a_cell_of_the_bare_face": "1 Cl and 1 Li", "area_angstrom2": 103.2, "film_principal_strains": [0.0187, -0.0198], "angle_as_laid_between_film_shortest_in_plane_bond_and_face_shortest_repeat_degrees": 0.0, "k_mesh": [3, 3, 1], "electron_barrier_with_HSE06_edges_eV": 3.74, "ceramic_HSE06_gap_on_its_mesh_eV": 7.9, "barrier_range_over_the_middle_atoms_eV": 0.15, "barrier_definition": "The bulk's HSE06 conduction edge, lined up on the electrostatic potential at the slab's middle atoms, less the slab's r²SCAN+rVV10 Fermi level. The range is the span of those atoms' line-ups. That span is between single sites of a thin, relaxed slab, and isn't the mean's error. In 173 test designs the innermost atoms alone moved the mean by at most about 0.25 eV.", "crystals": ["LiCl is indexed in Fm-3m, with a = 5.080 Å, as DFT relaxed it. It started from the Crystallography Open Database's entry 1010326, which PET-MAD relaxed first."], "structure_relaxed_by_PET_MAD": {"cell_angstrom": [[7.184, 7.184, 0.0], [-7.184, 7.184, 0.0], [0.0, 0.0, 29.359]], "elements": ["Cl", "Cl", "Cl", "Cl", "Cl", "Cl", "Cl", "Cl", "Li", "Li", "Li", "Li", "Li", "Li", "Li", "Li", "Cl", "Cl", "Cl", "Cl", "Cl", "Cl", "Cl", "Cl", "Li", "Li", "Li", "Li", "Li", "Li", "Li", "Li", "Cl", "Cl", "Cl", "Cl", "Cl", "Cl", "Cl", "Cl", "Li", "Li", "Li", "Li", "Li", "Li", "Li", "Li", "Cl", "Cl", "Cl", "Cl", "Cl", "Cl", "Cl", "Cl", "Li", "Li", "Li", "Li", "Li", "Li", "Li", "Li", "Al", "Al", "Al", "Al", "Al", "Al", "Al", "Al", "Al", "Al", "Al", "Al", "Al", "Al", "Al", "Al", "Al", "Al", "Al", "Al", "Al", "Al", "Al", "Al", "Al", "Al", "Al", "Al", "Al", "Al", "Al", "Al", "Al", "Al", "Al", "Al", "Al", "Al", "Al", "Al", "Al", "Al", "Al", "Al", "Al", "Al", "Al", "Al", "Al", "Al", "Al", "Al", "Al", "Al", "Al", "Al", "Al", "Al", "Al", "Al"], "positions_angstrom": [[-1.797, 5.385, 5.5], [-1.797, 8.977, 5.5], [-5.389, 8.977, 5.5], [1.795, 5.385, 5.5], [1.795, 8.977, 5.5], [1.795, 12.569, 5.5], [-1.797, 12.569, 5.5], [5.387, 8.977, 5.5], [3.59, 10.773, 5.667], [-3.594, 7.181, 5.667], [-0.002, 14.365, 5.667], [-0.002, 3.589, 5.667], [-0.002, 7.181, 5.667], [-0.002, 10.773, 5.667], [-3.594, 10.773, 5.667], [3.59, 7.181, 5.667], [-3.592, 3.592, 8.105], [-3.592, 7.184, 8.105], [0.0, 0.0, 8.105], [0.0, 3.592, 8.105], [-0.0, 7.184, 8.105], [0.0, 10.776, 8.105], [3.592, 3.592, 8.105], [3.592, 7.184, 8.105], [-1.796, 5.388, 8.105], [-1.796, 8.98, 8.105], [1.796, 1.796, 8.105], [1.796, 5.388, 8.105], [1.796, 8.98, 8.105], [-5.388, 5.388, 8.105], [5.388, 5.388, 8.105], [-1.796, 1.796, 8.105], [-1.787, 5.397, 10.695], [-1.827, 9.013, 10.737], [1.827, 1.828, 10.737], [1.828, 5.358, 10.736], [1.787, 8.976, 10.696], [-5.397, 5.397, 10.696], [5.357, 5.358, 10.735], [-1.787, 1.791, 10.696], [-3.593, 3.598, 10.658], [-3.593, 7.189, 10.692], [-0.001, 0.004, 10.66], [-0.003, 3.596, 10.679], [-0.0, 7.189, 10.661], [0.001, 10.78, 10.679], [3.592, 3.598, 10.459], [3.591, 7.194, 10.682], [3.592, 10.789, 13.285], [-3.592, 7.213, 13.311], [7.183, 7.179, 13.3], [0.021, 3.588, 13.318], [-0.0, 7.18, 13.3], [-0.02, 10.773, 13.32], [3.594, 3.639, 13.881], [3.592, 7.186, 13.303], [-1.808, 5.383, 13.116], [-1.725, 8.92, 13.154], [1.719, 1.734, 13.153], [1.731, 5.455, 13.151], [1.811, 8.996, 13.123], [1.802, 12.566, 13.117], [5.448, 5.455, 13.152], [5.368, 8.996, 13.122], [3.597, 13.309, 16.932], [2.148, 10.921, 16.936], [7.922, 15.702, 16.963], [6.46, 13.331, 16.944], [2.175, 15.736, 16.985], [0.734, 13.333, 16.944], [-0.737, 10.928, 16.908], [5.016, 15.736, 16.984], [0.746, 18.11, 16.908], [-0.731, 15.702, 16.962], [-2.17, 13.286, 16.955], [3.596, 18.094, 16.363], [5.046, 10.92, 16.935], [-3.588, 15.712, 16.945], [2.175, 20.469, 16.954], [5.03, 14.112, 19.266], [3.598, 11.716, 19.249], [2.161, 9.324, 19.262], [7.903, 14.113, 19.264], [3.598, 16.534, 19.249], [2.167, 14.112, 19.266], [0.723, 11.72, 19.25], [6.466, 16.52, 19.25], [2.175, 18.896, 19.235], [0.731, 16.52, 19.25], [-0.707, 14.114, 19.263], [5.022, 18.896, 19.235], [-0.711, 18.904, 19.25], [-2.147, 16.509, 19.262], [-3.586, 14.109, 19.251], [6.47, 14.887, 21.555], [5.033, 12.492, 21.555], [3.596, 10.098, 21.555], [2.159, 7.703, 21.555], [5.033, 17.282, 21.555], [3.596, 14.887, 21.555], [2.159, 12.492, 21.555], [0.722, 10.098, 21.555], [3.596, 19.676, 21.555], [2.159, 17.282, 21.555], [0.722, 14.887, 21.555], [-0.714, 12.492, 21.555], [0.722, 19.676, 21.555], [-0.714, 17.282, 21.555], [-2.151, 14.887, 21.555], [3.596, 13.291, 23.858], [2.159, 10.896, 23.858], [7.906, 15.685, 23.858], [6.47, 13.291, 23.858], [2.159, 15.685, 23.858], [0.723, 13.291, 23.858], [-0.714, 10.896, 23.858], [5.033, 15.685, 23.858], [0.723, 18.08, 23.858], [-0.714, 15.685, 23.858], [-2.151, 13.291, 23.858], [3.596, 18.08, 23.858], [5.033, 10.896, 23.858], [-3.588, 15.685, 23.858], [2.159, 20.475, 23.858]]}, "structure_relaxed_by_DFT": {"cell_angstrom": [[7.184, 7.184, 0.0], [-7.184, 7.184, 0.0], [0.0, 0.0, 29.359]], "elements": ["Cl", "Cl", "Cl", "Cl", "Cl", "Cl", "Cl", "Cl", "Li", "Li", "Li", "Li", "Li", "Li", "Li", "Li", "Cl", "Cl", "Cl", "Cl", "Cl", "Cl", "Cl", "Cl", "Li", "Li", "Li", "Li", "Li", "Li", "Li", "Li", "Cl", "Cl", "Cl", "Cl", "Cl", "Cl", "Cl", "Cl", "Li", "Li", "Li", "Li", "Li", "Li", "Li", "Li", "Cl", "Cl", "Cl", "Cl", "Cl", "Cl", "Cl", "Cl", "Li", "Li", "Li", "Li", "Li", "Li", "Li", "Li", "Al", "Al", "Al", "Al", "Al", "Al", "Al", "Al", "Al", "Al", "Al", "Al", "Al", "Al", "Al", "Al", "Al", "Al", "Al", "Al", "Al", "Al", "Al", "Al", "Al", "Al", "Al", "Al", "Al", "Al", "Al", "Al", "Al", "Al", "Al", "Al", "Al", "Al", "Al", "Al", "Al", "Al", "Al", "Al", "Al", "Al", "Al", "Al", "Al", "Al", "Al", "Al", "Al", "Al", "Al", "Al", "Al", "Al", "Al", "Al"], "positions_angstrom": [[-1.797, 5.385, 5.5], [-1.797, 8.977, 5.5], [-5.389, 8.977, 5.5], [1.795, 5.385, 5.5], [1.795, 8.977, 5.5], [1.795, 12.569, 5.5], [-1.797, 12.569, 5.5], [5.387, 8.977, 5.5], [3.59, 10.773, 5.667], [-3.594, 7.181, 5.667], [-0.002, 14.365, 5.667], [-0.002, 3.589, 5.667], [-0.002, 7.181, 5.667], [-0.002, 10.773, 5.667], [-3.594, 10.773, 5.667], [3.59, 7.181, 5.667], [-3.592, 3.592, 8.105], [-3.592, 7.184, 8.105], [0.0, 0.0, 8.105], [0.0, 3.592, 8.105], [0.0, 7.184, 8.105], [0.0, 10.776, 8.105], [3.592, 3.592, 8.105], [3.592, 7.184, 8.105], [-1.796, 5.388, 8.105], [-1.796, 8.98, 8.105], [1.796, 1.796, 8.105], [1.796, 5.388, 8.105], [1.796, 8.98, 8.105], [-5.388, 5.388, 8.105], [5.388, 5.388, 8.105], [-1.796, 1.796, 8.105], [-1.795, 5.387, 10.642], [-1.797, 8.981, 10.643], [1.797, 1.797, 10.643], [1.797, 5.386, 10.642], [1.794, 8.981, 10.642], [-5.389, 5.387, 10.642], [5.387, 5.386, 10.642], [-1.794, 1.797, 10.642], [-3.592, 3.592, 10.682], [-3.592, 7.182, 10.684], [0.0, -0.0, 10.684], [0.001, 3.592, 10.682], [-0.0, 7.183, 10.684], [-0.001, 10.776, 10.682], [3.592, 3.592, 10.682], [3.592, 7.185, 10.684], [3.592, 10.775, 13.216], [-3.592, 7.181, 13.22], [7.184, 7.183, 13.218], [0.003, 3.593, 13.227], [0.0, 7.183, 13.218], [-0.003, 10.777, 13.227], [3.592, 3.593, 13.234], [3.592, 7.184, 13.217], [-1.799, 5.388, 13.099], [-1.794, 8.981, 13.096], [1.794, 1.797, 13.096], [1.794, 5.388, 13.094], [1.799, 8.978, 13.096], [1.799, 12.572, 13.099], [5.39, 5.388, 13.094], [5.385, 8.978, 13.096], [3.596, 13.291, 16.754], [2.16, 10.892, 16.758], [7.91, 15.685, 16.771], [6.468, 13.289, 16.76], [2.156, 15.684, 16.777], [0.723, 13.289, 16.76], [-0.714, 10.892, 16.742], [5.035, 15.684, 16.777], [0.721, 18.076, 16.742], [-0.718, 15.685, 16.771], [-2.151, 13.287, 16.768], [3.596, 18.076, 16.743], [5.032, 10.892, 16.759], [-3.588, 15.685, 16.765], [2.159, 20.471, 16.768], [5.032, 14.087, 19.082], [3.596, 11.696, 19.076], [2.16, 9.3, 19.085], [7.905, 14.089, 19.081], [3.596, 16.488, 19.082], [2.16, 14.087, 19.082], [0.721, 11.694, 19.076], [6.471, 16.487, 19.082], [2.159, 18.875, 19.078], [0.721, 16.487, 19.082], [-0.713, 14.089, 19.081], [5.033, 18.875, 19.078], [-0.713, 18.878, 19.076], [-2.152, 16.484, 19.085], [-3.588, 14.09, 19.08], [6.47, 14.894, 21.348], [5.033, 12.499, 21.348], [3.596, 10.104, 21.348], [2.159, 7.71, 21.348], [5.033, 17.288, 21.348], [3.596, 14.894, 21.348], [2.159, 12.499, 21.348], [0.722, 10.104, 21.348], [3.596, 19.683, 21.348], [2.159, 17.288, 21.348], [0.722, 14.894, 21.348], [-0.714, 12.499, 21.348], [0.722, 19.683, 21.348], [-0.714, 17.288, 21.348], [-2.151, 14.894, 21.348], [3.596, 13.297, 23.652], [2.159, 10.902, 23.652], [7.906, 15.692, 23.652], [6.47, 13.297, 23.652], [2.159, 15.692, 23.652], [0.723, 13.297, 23.652], [-0.714, 10.902, 23.652], [5.033, 15.692, 23.652], [0.723, 18.086, 23.652], [-0.714, 15.692, 23.652], [-2.151, 13.297, 23.652], [3.596, 18.086, 23.652], [5.033, 10.902, 23.652], [-3.588, 15.692, 23.652], [2.159, 20.481, 23.652]]}, "run_times": ["search of a film's placings with PET-MAD (124 atoms): 136 s on 16 vCPUs (AMD EPYC).", "r²SCAN+rVV10 relaxation of a slab, 5 runs (60 to 124 atoms): 45 to 385 s each on 16 vCPUs (AMD EPYC, Intel Xeon).", "r²SCAN+rVV10 relaxation of a joined cell (124 atoms): 90 s on 16 vCPUs (Intel Xeon).", "r²SCAN+rVV10 relaxation of a bare slab, 2 runs (64 atoms): 26 to 31 s each on 16 vCPUs (AMD EPYC).", "r²SCAN+rVV10 relaxation of a bare film in the DFT code, 2 runs (60 atoms): 35 to 58 s each on 16 vCPUs (AMD EPYC).", "r²SCAN+rVV10 single point of a crystal (2 atoms): 4 s on 16 vCPUs (Intel Xeon).", "HSE06 single point of a crystal (2 atoms): 6 s on 16 vCPUs (Intel Xeon).", "r²SCAN+rVV10 single point of a joined cell (124 atoms): 31 s on 16 vCPUs (AMD EPYC)."]}